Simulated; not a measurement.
{"formula": "LaPtAu", "space_group": "Imm2", "property": "plasma frequency and Fermi velocity", "method": {"name": "r²SCAN", "program": "The DFT code and BoltzTraP2 26.3.1", "known_error": "In our tests on 28 metals, its plasma frequencies missed the measured ones by 13% in the median and were mostly too high, most of all in the magnets Fe and FeSn, at 1.7 and 2.6 times the measured."}, "notes": ["BoltzTraP2 interpolated the bands from 645 irreducible k-points. The sums over the Fermi surface are at 300 K, without spin–orbit coupling. The plasma frequency is Drude's, unscreened. All electrons are taken to have one mean free path λ, which isn't calculated. Correlations that make electrons heavier are left out."], "caution": "The crystal's structure or ground state is in some doubt; see the notes after the results.", "structure": {"cell": {"a": 4.245, "b": 7.481, "c": 8.832}, "sites": [["La", "2a", 0, 0, 0], ["La", "2b", 0, 0.5, 0.0689], ["Pt", "4d", 0, 0.2257, 0.4089], ["Au", "4d", 0, 0.2924, 0.7125]], "relaxed_in": "r²SCAN", "starting_structure": "a calculated one from the Alexandria database"}, "values": {"plasma_frequency_eV": 3.66, "rms_fermi_velocity_1e5_m_per_s": 4.74, "resistivity_times_mean_free_path_1e-16_ohm_m2": 19.0, "lowest_plasma_frequency_eV": 3.36, "highest_plasma_frequency_eV": 3.95, "resistivity_times_mean_free_path_along_best_axis_1e-16_ohm_m2": 15.9, "resistivity_times_mean_free_path_along_worst_axis_1e-16_ohm_m2": 24.5}, "ground_state": {"method": "r²SCAN", "program": "dft", "energy_above_hull_meV_per_atom": 47, "magnetic_order": "none"}, "notes_on_the_results": {"notes": ["The plasma frequency is 3.95 eV along a, 3.64 along c and 3.36 along b, with a root mean square of 3.66. On their own k-mesh, these sums have 0.53 states per eV and atom at the Fermi level.", "The resistivity times λ is 15.9 × 10⁻¹⁶ Ω m² along a, 18.5 along c and 24.5 along b, with a harmonic mean of 19.0.", "The remaining notes are on the crystal's structure and ground state.", "The crystal lies 47 meV per atom above another structure of this formula, one from our own calculations in space group Pnma."]}, "run_times": {"this_property": ["r²SCAN single point with band energies (6 atoms, 360 k-points, bands at 98 k-points): 27 s on 4 vCPUs (Intel Xeon).", "r²SCAN single point with band energies, 4 runs (6 atoms, 360 k-points): from 10 s (bands at 320 k-points) to 34 s (bands at 645 k-points) on 16 vCPUs, summing to 94 s.", "BoltzTraP2, band interpolation and Boltzmann transport, 3 runs (6 atoms, 5 bands): from 4 s (98 irreducible k-points) to 5 s (645 irreducible k-points) on 4 vCPUs (AMD EPYC), summing to 13 s.", "Together these used 28 vCPU-minutes."]}}